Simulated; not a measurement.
{"formula": "RbNaAgBi", "space_group": "P2_1/m", "property": "refractive index and optical absorption", "method": {"name": "r²SCAN with spin–orbit coupling, by independent particles, with the shift that would give HSE06's gap without the coupling, and without excitons, local fields or phonons", "program": "dft", "known_error": "In our tests it missed 15 measured gaps of compounds of Tl, Pb or Bi by 0.4 eV on average, mostly too low, and eight refractive indices were 4% too high."}, "notes": ["Each transition is smeared by 0.1 eV, which limits how well an onset is placed.", "The remaining notes are on the crystal's structure and ground state.", "With spin–orbit coupling a gap in r²SCAN+rVV10 is usually too narrow, so it needn't be nearer the real one than the gap without."], "caution": "The crystal's structure or ground state is in some doubt; see the notes after the results.", "values": {"refractive_index_at_long_wavelengths": 3.18, "electronic_permittivity": 10.1, "refractive_index_at_589_nm": 3.93, "refractive_index_at_589_nm_by_polarisation": {"at 11° from a": 3.01, "along b": 3.98, "at 26° from c": 4.65}, "birefringence_at_long_wavelengths": 0.737, "birefringence_at_589_nm": 1.643, "abbe_number": null, "onset_of_direct_absorption_at_1_per_μm_eV": 0.99, "onset_above_band_gap_eV": 0.24, "onset_of_direct_absorption_at_10_per_μm_eV": 1.65, "direct_absorption_at_589_nm_per_μm": 34, "efficiency_of_an_ideal_solar_cell_0.5_μm_thick_by_direct_absorption_percent": 20.6}, "structure": {"cell": {"a": 5.982, "b": 5.886, "c": 7.592, "beta": 105.35}, "sites": [["Rb", "2e", 0.4233, 0.25, 0.8205], ["Na", "2e", 0.8034, 0.25, 0.5082], ["Ag", "2a", 0, 0, 0], ["Bi", "2e", 0.2261, 0.25, 0.3055]], "relaxed_in": "r²SCAN+rVV10", "starting_structure": "a calculated one from the Open Quantum Materials Database"}, "ground_state": {"method": "r²SCAN+rVV10", "program": "dft", "energy_above_hull_meV_per_atom": 13, "magnetic_order": "none"}, "notes_on_the_results": {"notes": ["Every transition is moved up by 0.15 eV, which without the coupling would make the least direct gap 1.38 eV, as in HSE06. The coupling narrows r²SCAN's least direct gap by 0.38 eV, to 0.84 eV, which the shift makes 0.99 eV. It narrows r²SCAN's band gap by 0.33 eV, and the same change turns the 1.09 eV in HSE06 into 0.75 eV.", "Some polarisation reaches 1 per μm at 0.99 eV, and at 1.31 eV all of them do, a spread of 0.31 eV. The first polarisation lies along b and the last along c, 90° apart.", "Up to 8 eV, the mean ε₂, smoothed by 0.1 eV, has a peak of 14 at 2.4 eV.", "Light of 589 nm lies above the direct gap, so the index there is the real part of a complex one, which we haven't tested and which can change fast with the wavelength. The mean index doesn't rise from 656 nm to 486, where it is 3.88 and 3.04, so it has no Abbe number.", "Sunlight (AM1.5G) offers 57.6 mA/cm² above the band gap of 0.75 eV, of which a film 500 nm thick on a mirror, with no reflection at its front, absorbs 47.8 by direct transitions. With only the radiative loss of a perfect absorber with that gap, a film's efficiency would be 20.6%.", "Without the coupling, by the same functional and shift, absorption would reach 1 per μm at 1.38 eV, which is 0.29 eV above its band gap of 1.09 eV; the spread between polarisations would be 0.34 eV; at 589 nm the absorption would be 24 per μm and the index 4.25; a film's efficiency would be 24.2%.", "The remaining notes are on the crystal's structure and ground state.", "At its size, the gap in r²SCAN+rVV10 is typically 20 to 40% too narrow, by our tests, and can be under half the real one."]}, "run_times": {"this_property": ["r²SCAN single point, 2 runs (8 atoms): 4 s (36 k-points) and 10 s (160 k-points) on 4 vCPUs (AMD EPYC).", "r²SCAN single point with band energies (8 atoms, 90 k-points, bands at 171 k-points): 13 s on 16 vCPUs (Intel Xeon).", "r²SCAN single point with band energies, 2 runs (8 atoms, 90 k-points): 18 s (bands at 23 k-points) and 20 s (bands at 22 k-points) on 4 vCPUs (Intel Xeon).", "HSE06 single point with band energies (8 atoms, 80 k-points, bands at 5 k-points): 28 s on 16 vCPUs (Intel Xeon).", "r²SCAN+SOC single point with band energies (8 atoms, 60 k-points, with a search for the band edges over many further k-points): 8 s on 16 vCPUs (AMD EPYC).", "r²SCAN+SOC single point with independent-particle optics (8 atoms, 160 k-points, 1,280-point k-mesh for the optics, 194 bands): 3.0 min on 16 vCPUs (AMD EPYC).", "r²SCAN single point with independent-particle optics (8 atoms, 160 k-points, 1,280-point k-mesh for the optics, 97 bands): 38 s on 16 vCPUs (AMD EPYC).", "r²SCAN single point with independent-particle optics (8 atoms, 120 k-points, 60-point k-mesh for the optics, 97 bands, k·p interpolation between the k-points): 63 s on 4 vCPUs (Intel Xeon).", "Together these used 79 vCPU-minutes."]}}